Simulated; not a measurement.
{"material": "amorphous Fe₇₄B₁₅Hf₁₁", "nominal_atomic_percent": {"B": 15.0, "Fe": 74.0, "Hf": 11.0}, "how_its_cells_were_made": "The learned potential PET-OMat-S 1.0 cooled 4 melts of about 100 atoms (starting temperature 3200 to 3800 K) at 89 to 100 K/ps, with its pressure corrected to DFT's, to 45% of their starting temperature, and then to 300 K in a few ps. VASP, in r²SCAN at one k-point, with collinear spin from a ferromagnetic start, then relaxed each glass's atoms and volume at 0 K. So fast a quench leaves more disorder than a real glass has, and the composition may really crystallise or unmix.", "cell": "Number 3 of 4. One cell's values scatter about the glass's.", "atoms_in_the_cell": {"B": 14, "Fe": 72, "Hf": 11}, "structure": {"method": "A learned potential's quench, relaxed in r²SCAN by VASP.", "cubic_cell_side_angstrom": 10.509, "positions_angstrom": {"B": [[4.93, 5.18, 10.5], [4.3, 0.85, 9.89], [4.92, 2.01, 2.01], [8.18, 4.42, 0.64], [10.21, 3.99, 3.31], [3.46, 8.33, 10.39], [9.22, 7.91, 4.76], [5.78, 7.14, 2.97], [8.87, 2.94, 2.9], [10.13, 7.73, 10.31], [10.37, 10.15, 2.54], [8.25, 6.05, 8.45], [8.4, 3.0, 6.44], [7.39, 10.38, 4.66]], "Fe": [[1.04, 2.78, 9.8], [9.4, 4.43, 9.37], [5.26, 2.74, 4.04], [10.13, 8.76, 6.51], [1.65, 7.54, 9.5], [9.89, 3.17, 1.05], [6.18, 9.36, 7.63], [3.06, 4.93, 3.42], [10.2, 0.03, 4.78], [7.99, 1.76, 4.41], [1.44, 5.17, 8.45], [3.53, 6.29, 9.38], [6.9, 3.12, 2.08], [9.86, 5.93, 4.36], [7.49, 2.61, 8.33], [7.84, 2.42, 0.04], [5.87, 8.97, 3.95], [10.13, 2.47, 5.44], [9.7, 1.17, 9.68], [1.88, 1.51, 5.1], [2.45, 10.19, 9.68], [3.7, 0.03, 7.35], [0.49, 5.69, 0.3], [3.16, 2.1, 8.7], [5.62, 1.26, 8.27], [5.38, 5.22, 3.5], [7.7, 7.01, 3.66], [6.34, 2.73, 6.24], [1.77, 8.52, 7.48], [7.63, 8.76, 5.76], [8.39, 8.36, 8.61], [6.69, 5.81, 1.49], [8.53, 9.43, 3.34], [8.51, 6.51, 10.45], [9.91, 4.74, 6.71], [3.88, 8.39, 8.35], [0.03, 9.44, 9.08], [1.04, 6.09, 2.82], [4.39, 3.99, 1.7], [8.94, 5.18, 2.26], [0.2, 1.86, 3.15], [0.96, 0.81, 1.03], [6.29, 0.68, 3.04], [5.83, 0.46, 5.77], [4.73, 7.32, 1.17], [4.41, 8.74, 5.99], [6.1, 0.93, 0.63], [9.95, 2.76, 7.88], [1.3, 3.93, 4.53], [5.2, 9.55, 9.82], [8.58, 6.69, 6.38], [2.99, 4.14, 10.11], [10.21, 6.83, 8.33], [9.42, 9.54, 0.68], [8.65, 0.95, 1.86], [3.92, 4.49, 5.51], [6.89, 4.61, 9.7], [3.95, 0.15, 4.41], [1.82, 10.38, 3.21], [7.62, 10.46, 9.62], [3.94, 2.15, 6.24], [9.53, 7.46, 1.97], [3.56, 6.45, 7.03], [3.09, 1.94, 0.69], [5.21, 2.89, 10.27], [7.36, 4.72, 7.25], [0.48, 8.34, 3.84], [1.85, 3.43, 6.86], [2.0, 9.47, 5.41], [1.6, 3.76, 1.77], [2.85, 5.96, 1.18], [2.96, 2.19, 3.1]], "Hf": [[7.73, 4.38, 4.53], [8.4, 0.51, 7.02], [5.85, 6.59, 5.67], [1.36, 6.4, 5.8], [6.97, 8.74, 1.32], [6.05, 7.0, 9.17], [1.42, 8.46, 1.33], [1.02, 0.71, 7.41], [4.02, 10.11, 1.65], [3.39, 7.66, 3.68], [4.77, 4.23, 8.0]]}}, "density": {"method": "The volume that VASP's r²SCAN gave after the learned potential's quench.", "known_error": "Against 31 measured amorphous metals it was 3% high on average, and its root-mean-square error in a change was 9%.", "g_per_cm3": 8.78}}